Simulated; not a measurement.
{"formula": "In2BP3O12", "space_group": "P6_3/m", "property": "the gap and the moments in a hybrid functional", "method": {"name": "a hybrid functional, starting from the crystal as relaxed in r²SCAN", "program": "dft", "settings": {"hybrid": "B3LYP"}, "run_in": "B3LYP", "as_run": ["The DFT code calculated the crystal as relaxed in r²SCAN, with no atom moved, in B3LYP, which has 20% exact exchange at every range, with parameters fitted to molecules."], "in_general": "Bands and any moments are made self-consistent in the hybrid from the ground state's magnetic order, with atoms held and without spin–orbit coupling. The less a crystal screens, the more exact exchange it needs. In our tests against 125 nonmagnetic solids' measured gaps, HSE06 was mostly nearer where PBE0 gave under 5 eV, which averaged 0.5 too wide. PBE0 was nearer above. Beyond 6.5 eV both fell short. The DFT code gives the levels and the moments, and our own scripts find the band edges among them."}, "notes": ["The DFT code calculated the crystal as relaxed in r²SCAN, with no atom moved, in B3LYP, which has 20% exact exchange at every range, with parameters fitted to molecules."], "structure": {"cell": {"a": 8.205, "c": 7.8}, "sites": [["In", "4f", "1/3", "2/3", 0.0447], ["B", "2a", 0, 0, 0.25], ["P", "6h", 0.3501, 0.0417, 0.25], ["O", "6h", 0.0612, 0.1878, 0.25], ["O", "6h", 0.1244, 0.5131, 0.25], ["O", "12i", 0.1542, 0.735, 0.5866]], "relaxed_in": "r²SCAN", "starting_structure": "a measured one from the Crystallography Open Database"}, "values": {"band_gap_by_B3LYP_in_eV": 6.29}, "notes_on_the_results": {"notes": ["Band gap (B3LYP): 6.29 eV, direct, at Γ. r²SCAN's own gap is 4.86 eV, and direct."]}, "run_times": {"this_calculation": ["B3LYP single point with band energies (36 atoms, 3×3×3 k-mesh, bands at 4 k-points): 63 s on 16 vCPUs (AMD EPYC)."]}}